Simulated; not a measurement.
{"formula": "Sc2Pd3Sn", "space_group": "P-3m1", "property": "orbital make-up of the electronic states", "method": {"name": "r²SCAN, with Löwdin's projections of the states", "program": "our DFT code", "known_error": "In our tests on 61 crystals, our DFT code and VASP agreed within 0.05 eV on a centre and 1 point on a share nine times in ten, but another choice of orbitals often changes a share by 10 to 60% of itself, and typically moves a centre by 0.1 eV, or by 0.3 for an early metal's d and 0.7 for a metal's p."}, "notes": ["Our DFT code projects the states on free atoms' orbitals, made orthogonal by Löwdin's method, and our own script averages over energy, so counts and shares are approximate.", "A shell's centre is the mean energy of the middle 80% of its filled states, over all its element's atoms, and its marks are the means around their 10% and 90% points. Its count includes its share of the bonds, so a formally empty shell has one too.", "Energies are from the Fermi level, and states are counted down to −12 eV, or −17 for Sc 3d, Sn 5s and Sn 5p. A shell may have gaps between its marks, so its centre is a mean and needn't be a level. Weight in a distant band can pull a mark far out, and the centre too.", "Densities of states are of both spins, and are converged to about 5%, except beside narrow peaks and in dips. Those at the Fermi level are averaged over about 0.1 eV, so beside a steep edge they take in its tail.", "The rest of the states lies in shells that aren't named, such as most elements' outer s, or in no orbital, as between the atoms. Most metals' empty p shells aren't projected on, so their neighbours' counts and shares take in part of that weight.", "The d shell of Sc is wide enough to take in part of the neighbours' states, so its weight in the filled states and at the Fermi level can be too high.", "These states are calculated without spin–orbit coupling, which would split Sn 5p."], "structure": {"cell": {"a": 4.621, "c": 11.443}, "sites": [["Sc", "1a", 0, 0, 0], ["Sc", "1b", 0, 0, 0.5], ["Sc", "2d", "1/3", "2/3", 0.1721], ["Pd", "2c", 0, 0, 0.2463], ["Pd", "2d", "1/3", "2/3", 0.4219], ["Pd", "2d", "1/3", "2/3", 0.9231], ["Sn", "2d", "1/3", "2/3", 0.6686]], "relaxed_in": "r²SCAN", "starting_structure": "a calculated one from the Alexandria database"}, "values": {"filled_shells": {"Sc 3d": {"electrons_per_atom": 1.7, "centre_eV": -2.53, "lower_mark_eV": -4.9, "upper_mark_eV": -0.3}, "Pd 4d": {"electrons_per_atom": 9.3, "centre_eV": -3.53, "lower_mark_eV": -4.7, "upper_mark_eV": -2.2}, "Sn 5s": {"electrons_per_atom": 1.4, "centre_eV": -8.1, "lower_mark_eV": -9.3, "upper_mark_eV": -2.3}, "Sn 5p": {"electrons_per_atom": 3.1, "centre_eV": -3.33, "lower_mark_eV": -5.6, "upper_mark_eV": -0.5}}, "states_at_the_fermi_level_per_eV_per_atom": 0.48, "mean_states_per_eV_per_atom_in_ranges_from_the_fermi_level": {"−1.5 to 0 eV": 0.52, "−0.3 to 0 eV": 0.53, "0 to 0.3 eV": 0.44, "0 to 1.5 eV": 0.58}, "shares_at_the_fermi_level_percent": {"Sc 3d": 45, "Pd 4d": 23, "Sn 5p": 15, "Sn 5s": 1, "the rest": 16}, "states_at_the_fermi_level_per_eV_per_atom_of_its_element": {"Sc 3d": 0.64, "Pd 4d": 0.22, "Sn 5s": 0.033, "Sn 5p": 0.43}}, "ground_state": {"method": "r²SCAN", "program": "our DFT code", "energy_above_hull_meV_per_atom": 10, "magnetic_order": "none"}, "notes_on_the_results": {"notes": ["Within 1.5 eV of the Fermi level the density of states, per eV and atom and averaged over about 0.1 eV, is highest (0.97) at +1.10 eV. It stays above half of that from +0.48 to +1.28 eV. Within 1.5 eV of the Fermi level it is lowest (0.25) at −1.35 eV."]}, "run_times": {"this_property": ["Our DFT code, r²SCAN single point with density of states (12 atoms, 243 k-points, 1,536-point k-mesh for the density of states): 25 s on 16 vCPUs (AMD EPYC)."]}}